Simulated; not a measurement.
{"formula": "Sc6Sn2As", "space_group": "P-62m", "property": "optical response and colour of a metal", "method": {"name": "r²SCAN", "program": "dft", "known_error": "In our tests on 21 metals, its reflectance near 633 nm missed the measured one by 4 percentage points in the median, but by 19 to 28 in copper, TiN and AuAl₂, and in an earlier test by 38 in VN."}, "notes": ["The spectrum is that of independent particles, without local fields or spin–orbit coupling. The free electrons' damping isn't calculated, but taken as 0.1 eV. The transitions between bands are smeared by 0.1 eV, and their lifetimes, which would smooth peaks and dips, are left out.", "A reflectance is a flat surface's at normal incidence, and the colour is that of its mirror reflection in daylight. They and ε are means over polarisations. The film is free-standing and has that mean ε, and the sunlight is AM1.5G. The sphere is far smaller than the wavelength, and a value for a range is a mean over photon energy.", "These are the figures of the magnetic order that is given, and can change much with that order. The plasma energy and colour can be far off if the moments are false.", "The lowest plasmon is taken as the first energy at which ε₁ rises through zero with an ε₂ under 2, or under 5 if that zero is sharp. The strongest peak of energy loss can lie far higher. Over 8 eV ε₁ often grazes zero, so the plasmon can be many eV wide, and another zero could have counted. Its energy hasn't been tested against measurement.", "The remaining notes are on the crystal's structure and ground state.", "r²SCAN can give a metal moments that are too large, or that the real one lacks, and can choose the wrong order."], "structure": {"cell": {"a": 7.709, "c": 3.916}, "sites": [["Sc", "3f", 0.2498, 0, 0], ["Sc", "3g", 0.6011, 0, 0.5], ["Sn", "2c", "1/3", "2/3", 0], ["As", "1b", 0, 0, 0.5]], "relaxed_in": "r²SCAN", "starting_structure": "a calculated one from the Alexandria database"}, "values": {"unscreened_plasma_energy_of_free_electrons_eV": 2.14, "least_unscreened_plasma_energy_over_polarisations_eV": 1.67, "polarisation_of_plasmon_and_onset": "along c", "lowest_plasmon_eV": 15.01, "interband_onset_eV": null, "reflectance_percent": {"450 nm": 41, "550 nm": 45, "633 nm": 47, "650 nm": 47}, "permittivity_at_633_nm": {"ε1": 2.7, "ε2": 16}, "interband_ε2": {"0.5 eV": 42, "0.75 eV": 25, "1 eV": 17, "1.25 eV": 20, "1.5 eV": 20, "2 eV": 16, "3 eV": 11, "5 eV": 8.9}, "colour_CIELAB": {"L*": 73, "a*": 1, "b*": 5, "C*": 5}, "sunlight_absorbed_by_an_opaque_piece_percent": 52, "daylight_through_a_10_nm_film_percent": 32, "width_of_hyperbolic_range_eV": 0.0, "absorption_of_a_small_sphere_in_water_um2_per_um3": {"400 to 700 nm": 17, "700 to 1350 nm": 5.9}, "mean_interband_ε2_from_800_to_2500_nm": 23}, "ground_state": {"method": "r²SCAN", "program": "dft", "energy_above_hull_meV_per_atom": 29, "magnetic_order": "ferromagnetic"}, "notes_on_the_results": {"notes": ["The free electrons' plasma energy is 2.14 eV (1.7 across c and 2.9 along c). The plasmon is given for light polarised along c, where the crystal conducts best. That polarisation's ε₁ first rises through zero at 0.85 eV, but with an ε₂ of 19 that is too damped to count as a plasmon. The lowest zero that is sharp, or has little loss, is the plasmon at 15.01 eV.", "Up to 8 eV, the mean ε₂ of the transitions between bands has local peaks of 22 at 1.4 eV and 9.4 at 5.2 eV. For light polarised along c, the ε₂ of the transitions between bands is already over 1 at 0.3 eV, the lowest energy that is looked at, so no onset is given. A clear window, in which it stays under 1 just above the plasmon, is looked for only where the plasmon lies under 5 eV.", "At 633 nm, depending on the polarisation, it reflects 49% across c and 45% along c, a contrast of 4 points.", "Between 0.5 and 5 eV, a small sphere of it in water absorbs with its most prominent peak at 3.56 eV, where its cross-section for each volume is 41 μm² per μm³ and ε is −0.12 + 7.4i for the polarisation that absorbs most. The sphere's plasmon needs ε₁ near −3.5 and a small ε₂.", "From 3.16 eV to 3.57 eV, ε₁ is negative for one polarisation and positive for another, and that is the widest of several such stretches. But to count as hyperbolic it has to be larger in size than ε₂ in both, and no such range is 0.05 eV wide. Within that stretch it comes nearest at 3.38 eV, where ε is −0.71 + 9.8i across c and 0.82 + 10i along c."]}, "run_times": {"this_property": ["r²SCAN single point with independent-particle optics (9 atoms, 624 k-points, 145 bands, k·p interpolation between the k-points, spin-polarised): 3.9 min on 4 vCPUs (AMD EPYC)."]}}